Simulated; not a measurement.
{"formula": "Sc4GeSe2S", "space_group": "P2/m", "property": "plasma frequency and Fermi velocity", "method": {"name": "r²SCAN", "program": "The DFT code and BoltzTraP2 26.3.1", "known_error": "In our tests on 28 metals, its plasma frequencies missed the measured ones by 13% in the median and were mostly too high, most of all in the magnets Fe and FeSn, at 1.7 and 2.6 times the measured."}, "notes": ["BoltzTraP2 interpolated the bands from 2610 irreducible k-points. The sums over the Fermi surface are at 300 K, without spin–orbit coupling. The plasma frequency is Drude's, unscreened. All electrons are taken to have one mean free path λ, which isn't calculated. Correlations that make electrons heavier are left out."], "values": {"plasma_frequency_eV": 3.85, "rms_fermi_velocity_1e5_m_per_s": 5.46, "resistivity_times_mean_free_path_1e-16_ohm_m2": 19.0, "lowest_plasma_frequency_eV": 3.28, "highest_plasma_frequency_eV": 4.36, "resistivity_times_mean_free_path_along_best_axis_1e-16_ohm_m2": 15.8, "resistivity_times_mean_free_path_along_worst_axis_1e-16_ohm_m2": 25.2}, "structure": {"cell": {"a": 6.613, "b": 3.819, "c": 6.692, "beta": 109.29}, "sites": [["Sc", "2m", 0.2563, 0, 0.7708], ["Sc", "2n", 0.2438, 0.5, 0.2343], ["Ge", "1a", 0, 0, 0], ["Se", "1f", 0, 0.5, 0.5], ["Se", "1g", 0.5, 0, 0.5], ["S", "1e", 0.5, 0.5, 0]], "relaxed_in": "r²SCAN", "starting_structure": "a calculated one from the Alexandria database"}, "ground_state": {"method": "r²SCAN", "program": "dft", "energy_above_hull_meV_per_atom": 13, "magnetic_order": "none"}, "notes_on_the_results": {"notes": ["The plasma frequency is 4.36 eV at 11° from a, 3.85 along b and 3.28 at 11° from the normal to the ab plane, with a root mean square of 3.85. On their own k-mesh, these sums have 0.38 states per eV and atom at the Fermi level.", "The resistivity times λ is 15.8 × 10⁻¹⁶ Ω m² at 9° from a, 18.3 along b and 25.2 at 9° from the normal to the ab plane, with a harmonic mean of 19.0."]}, "run_times": {"this_property": ["r²SCAN single point with band energies, 7 runs (8 atoms, 250 k-points): from 10 s (bands at 134 k-points) to 33 s (bands at 2,610 k-points) on 16 vCPUs (AMD EPYC), summing to 1.8 min.", "BoltzTraP2, band interpolation and Boltzmann transport, 4 runs (8 atoms, 4 bands): from 4 s (134 irreducible k-points) to 26 s (2,610 irreducible k-points) on 4 vCPUs (Intel Xeon), summing to 40 s.", "Together these used 32 vCPU-minutes."]}}